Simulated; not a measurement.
{"formula": "Fe2PdBr8", "space_group": "C2/m", "property": "effective masses", "method": {"name": "r²SCAN+U+rVV10 without spin–orbit coupling or phonons, as the bare bands' conductivity masses, averaged over each edge's carriers at 300 K", "program": "The DFT code and BoltzTraP2 26.3.1"}, "notes": ["A carrier's mass is the harmonic mean over directions.", "The distance to the next band is the least at one k-point, among the states within 0.1 eV of the edge.", "The moments are held in their order, which a real crystal may have lost at 300 K. Another order, even of nearly the same energy, can halve or double a heavy mass.", "Values are capped at 50 mₑ. A heavier mass is only rough, and the interpolation's noise can make it far too light.", "These masses can depend strongly on the U, and with the same U two codes differed by a quarter in one of our tests. Real carriers in such a crystal may hop as small polarons, which are left out.", "The remaining notes are on the crystal's structure and ground state.", "In our tests on five chlorides and bromides, the gap in r²SCAN with a U was up to 1.5 eV too narrow.", "r²SCAN+U+rVV10 can choose the wrong magnetic order, or give one to a crystal that really has none."], "caution": "Some of these results are doubtful; see the notes after them.", "structure": {"cell": {"a": 12.545, "b": 7.699, "c": 7.008, "beta": 94.34}, "sites": [["Fe", "4i", 0.2051, 0, 0.3345], ["Pd", "2a", 0, 0, 0], ["Br", "4i", 0.1573, 0, 0.6469], ["Br", "4i", 0.3863, 0, 0.3158], ["Br", "8j", 0.1164, 0.2298, 0.1468]], "relaxed_in": "r²SCAN+U+rVV10 (U = 2.5 eV on Fe)", "starting_structure": "a calculated one from the Alexandria database"}, "values": {"electron_mass_mₑ": 33, "electron_masses_by_direction_mₑ": {"along b": 18, "at 18° from [101]": 30, "at 13° from [10−1]": "over 50"}, "electron_density_of_states_mass_mₑ": 16, "effective_density_of_conduction_states_at_300_K_per_cm3": 1.6e+21, "distance_to_the_next_conduction_band_of_its_spin_eV": 0.07, "hole_mass_mₑ": 15, "hole_masses_by_direction_mₑ": {"at 28° from c": 6.5, "at 2° from [101]": 39, "along b": "over 50"}, "hole_density_of_states_mass_mₑ": 13, "effective_density_of_valence_states_at_300_K_per_cm3": 1.2e+21, "distance_to_the_next_valence_band_of_its_spin_eV": 0.16}, "ground_state": {"method": "r²SCAN+U+rVV10", "program": "dft", "energy_above_hull_meV_per_atom": 67, "magnetic_order": "antiferromagnetic"}, "notes_on_the_results": {"notes": ["Electrons: 17.8 mₑ along b, 30.1 at 18° from [101] and 560 at 13° from [10−1], with a harmonic mean of 32.8. Their density-of-states mass, with all bands and valleys, is 15.7 mₑ. At the edge's own wavevector, the next band of its spin lies 0.08 eV higher. Among the states within 0.1 eV of the edge, that vertical distance falls to about 0.07 eV.", "Holes: 6.45 mₑ at 28° from c, 38.7 at 2° from [101] and 77 along b, with a harmonic mean of 15.5. Their density-of-states mass, with all bands and valleys, is 13.0 mₑ. At the edge's own wavevector, the next band of its spin lies 0.23 eV lower. Among the states within 0.1 eV of the edge, that vertical distance falls to about 0.16 eV.", "The gap of these bands, 1.36 eV, is well under HSE06's, 2.40, but HSE06 can overstate the gaps of such compounds, so either may be the nearer.", "The magnetic cell is twice as large as the crystal's primitive cell. That folds the bands, so the next band can be the same one, brought from another wavevector.", "The remaining notes are on the crystal's structure and ground state.", "The crystal's relaxation moved far from the starting structure."], "on_the_method": {"known_error": "We have no test on magnets or on crystals of molecules or on bands as narrow as its electrons' and holes', whose masses depend strongly on the functional and the U, and whose real carriers often hop as small polarons."}}, "run_times": {"this_property": ["r²SCAN+U+rVV10 single point with band energies, 6 runs (22 atoms, 72 k-points, spin-polarised): from 23 s (bands at 1 k-point) to 3.5 min (bands at 320 k-points) on 16 vCPUs (Intel Xeon), summing to 10 min.", "BoltzTraP2, band interpolation and Boltzmann transport (22 atoms, 28 bands, 201 irreducible k-points): 7 s on 4 vCPUs (AMD EPYC).", "Together these used 2.8 vCPU-hours."]}}